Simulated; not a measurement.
{"formula": "Sr2CrOsO6", "space_group": "R-3", "property": "orbital make-up of the electronic states", "method": {"name": "r²SCAN+U (U = 1 eV on Cr), with Löwdin's projections of the states", "program": "our DFT code", "known_error": "In our tests on eleven compounds of Cr to Ni, VASP's U, which acts on other orbitals than our DFT code's, gave the d states 1 to 9 points more of the valence edge, in one made the lowest empty state another band's, and moved the d states' centre up by up to 0.4 eV and the anion's p down by up to 0.6 in the five where those were compared, while another choice of orbitals often changes a share by 10 to 60% of itself."}, "notes": ["Our DFT code projects the states on free atoms' orbitals, made orthogonal by Löwdin's method, and our own script averages over energy, so counts and shares are approximate.", "A shell's centre is the mean energy of the middle 80% of its filled states, over all its element's atoms, and its marks are the means around their 10% and 90% points. Its count includes its share of the bonds, so a formally empty shell has one too.", "What a shell has below the lowest energy that is counted, as in the 2s bands of N, O and F, is left out, so its count can be short.", "Energies are from the valence-band top, and states are counted down to −12 eV. A shell may have gaps between its marks, so its centre is a mean and needn't be a level. Weight in a distant band can pull a mark far out, and the centre too.", "The U lowers the filled states of the shell that it acts on and raises the empty ones, so these figures depend on its size.", "The shares of the highest filled and the lowest empty state are means over any states that are degenerate with them. Those within 0.3 eV can differ, since a flatter band nearby can outweigh that state.", "The rest of the states lies in shells that aren't named, such as most elements' outer s, or in no orbital, as between the atoms. Most metals' empty p shells aren't projected on, so their neighbours' counts and shares take in part of that weight.", "The empty d shell of Sr is projected on for the shares, and not for the counts.", "The d shell of Sr is wide enough to take in part of the neighbours' states, so its weight in the filled states can be too high.", "These states are calculated without spin–orbit coupling, which would split Os 5d.", "The remaining notes are on the crystal's structure and ground state.", "With spin–orbit coupling a gap in r²SCAN+U is usually too narrow, so it needn't be nearer the real one than the gap without.", "The magnetic orders were compared without spin–orbit coupling, which is strong on Os, and can change which is lowest.", "r²SCAN+U can choose the wrong magnetic order, or give one to a crystal that really has none."], "caution": "The crystal's structure or ground state is in some doubt; see the notes after the results.", "values": {"filled_shells": {"Cr 3d": {"electrons_per_atom": 4.1, "centre_eV": -3.4, "lower_mark_eV": -6.3, "upper_mark_eV": -1.0}, "Os 5d": {"electrons_per_atom": 5.3, "centre_eV": -4.9, "lower_mark_eV": -7.2, "upper_mark_eV": -0.5}, "O 2p": {"electrons_per_atom": 5.1, "centre_eV": -4.09, "lower_mark_eV": -6.8, "upper_mark_eV": -1.7}}, "shares_within_0.3_eV_of_the_valence_band_top_percent": {"O 2p": 51, "Os 5d": 45, "Sr 4d": 2, "the rest": 1}, "shares_within_0.3_eV_of_the_conduction_band_bottom_percent": {"Os 5d": 59, "O 2p": 27, "Cr 3d": 7, "Sr 4d": 4, "the rest": 4}, "shares_of_the_highest_filled_state_percent": {"O 2p": 52, "Os 5d": 44, "Sr 4d": 1, "Cr 3d": 1, "the rest": 1}, "shares_of_the_lowest_empty_state_percent": {"Os 5d": 48, "Cr 3d": 26, "O 2p": 13, "Sr 4d": 5, "the rest": 6}}, "structure": {"cell": {"a": 5.535, "c": 13.459}, "sites": [["Sr", "6c", 0, 0, 0.2499], ["Cr", "3a", 0, 0, 0], ["Os", "3b", 0, 0, 0.5], ["O", "18f", 0.001, 0.4666, 0.2498]], "relaxed_in": "r²SCAN+U (U = 1 eV on Cr)", "starting_structure": "a calculated one from the Materials Project"}, "ground_state": {"method": "r²SCAN+U", "program": "our DFT code", "energy_above_hull_meV_per_atom": 0, "magnetic_order": "ferrimagnetic"}, "notes_on_the_results": {"notes": ["The remaining notes are on the crystal's structure and ground state.", "The crystal has moments on Os, which has no U, and in our tests on such compounds the gap in r²SCAN+U was typically a third of HSE06's."]}, "run_times": {"this_property": ["Our DFT code, r²SCAN+U single point with density of states, 2 runs (10 atoms, 6×6×6 k-mesh, 12×12×12 k-mesh for the density of states, spin-polarised): 34 to 35 s each on 16 vCPUs (AMD EPYC).", "Of these, the runs added for the analysis of the shells (methods run: r²SCAN+U) used 9.3 vCPU-minutes.", "Of these, the runs added for the analysis of the band edges (methods run: r²SCAN+U) used 9.1 vCPU-minutes.", "A calculation may also rest on runs that weren't added for it."]}}